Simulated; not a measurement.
{"molecule": "Zr(NHtBu)(OMe)3", "what": "How (tert-butylamido)trimethoxozirconium ionises, takes up an electron and breaks into ions, in the gas", "formula": "C7H19NO3Zr", "ligands": {"NHtBu": "tert-butylamido", "OMe": "methoxo"}, "about": "Each species is calculated as one molecule in vacuum, in its lowest form found. Molecules are chosen to fill series, and some have never been made.", "series": ["The ions of M(NHtBu)(OMe)3, in the gas", "The ions of Zr(OMe)3X, in the gas", "Ions by the loss of NHtBu from M(NHtBu)(OMe)3, in the gas", "Ions by the loss of X from Zr(OMe)3X, in the gas", "Ions by the loss of OMe from M(NHtBu)(OMe)3, in the gas", "Ions by the loss of OMe from Zr(OMe)3X, in the gas"], "method": {"program": "PySCF 2.15.1, with density fitting. Our own code converges most of its orbitals, by direct minimisation, moves the atoms, and does some of its sums in a faster order.", "structures": "Relaxed in ωB97X-D3(BJ) and def2-TZVP (def2-SVP on C and H past 12 atoms), with core potentials beyond Kr, and with diffuse s and p functions for an anion. Differences of its forces gave the harmonic vibrations. Hirshfeld's charges and spins rest on spherical, spin-restricted Hartree–Fock atoms in their ground configurations, with fractional fillings.", "search": "A neutral's shapes, conformers and spins were searched with the learned potential OrbMol-v2, and then with DFT. Each ion was relaxed in its likely spins, first in def2-SVP, from the neutral's structure, from forms that the potential proposed and, with up to 8 atoms, from stretched and bent ones. It's the lowest form that any start reached, even if its bonds changed. Other isomers weren't searched for, and may lie lower.", "energies": "Differences of single points on those structures, with all electrons and scalar relativity (X2C), in x2c-TZVPPall with diffuse s, p and d functions (on H, x2c-TZVPall with a diffuse s). Each electronic state is the lowest found in ωB97X-D3(BJ), and the other methods start from it. Open shells are unrestricted, and so is a singlet where that was found to lower it. The main method is ωB97M-V, whose VV10 term is added after convergence, and B2GP-PLYP is a double hybrid. Each species has the spin that is lowest in ωB97M-V, unless all three other functionals put another lower. PBE0, and r²SCAN more so, tend to spread a hole or an extra electron too widely, which makes such ions too stable. An anion counts only if it holds its electron, in ωB97M-V and at its own structure, since the energy of one that doesn't depends on the basis.", "shared_terms": "Every method's value includes the same spin–orbit shift, from two-component X2C with Boettger's screening, in a split-valence basis, with 30% exact and 70% non-collinear Slater exchange, whose spin part is scaled where a transition metal's spin would otherwise change. In tests that scaling itself lowered a state by up to 0.14 eV (2% of an ionisation energy), and which states had it isn't recorded. The shift can also miss much of a degenerate level's lowering, which matters most in small radicals of heavy metals. Adiabatic values and thresholds are for 0 K, with the same unscaled zero-point energies. Vertical ones have none. An affinity is positive where the anion lies below the neutral.", "neutrals_whose_search_was_refined_in_PBE0-D3(BJ)_in_dft": ["Zr(NHtBu)(OMe)3", "Zr(OMe)3", "NHtBu", "OCH3"]}, "checks_against_measurements": ["On 24 measured vertical ionisation energies of transition metals' compounds (d⁰ and d¹⁰ halides and oxides, metallocenes and two carbonyls), ωB97M-V is off by a mean of 0.22 eV (2.3%), which passes the limit of 5% that was set beforehand, as do its trends. It had no case like this one, so this counts as unchecked.", "On 23 measured adiabatic ionisation energies of transition metals' compounds (small oxides, carbonyls, Cp compounds and three monofluorides), ωB97M-V is off by a mean of 0.22 eV (2.9%), which passes the limit of 5% that was set beforehand, as do its trends. It had no case like this one, so this counts as unchecked.", "On 36 measured adiabatic electron affinities of transition metals' compounds (mostly oxides and carbonyls, with only two halides), ωB97M-V is off by a mean of 0.20 eV (9.8%), which passes the limit of 12% that was set beforehand, as do its trends. It had no case like this one, so this counts as unchecked.", "On 14 measured vertical detachment energies (two thirds of them of metal halides' closed-shell anions), ωB97M-V is off by a mean of 0.13 eV (2.7%), but that is too few to judge. It gave no value for 1 more. Its mean signed error is -2.0%, and its largest is 0.22 eV. Its differences between related molecules are 17% off, and 5 of the 5 that are clearly not zero have the right sign. The other methods' mean errors are PBE0-D3(BJ) 11.1% on 14, r²SCAN-D4 15.0% on 14, B2GP-PLYP-D3(BJ) 5.4% on 14, CCSD(T) 1.2% on 14.", "On 16 measured thresholds of dissociative ionisation (of halomethanes, three hydrides and three carbonyls), ωB97M-V is off by a mean of 0.25 eV (2.1%), which passes the limit of 3% that was set beforehand, as do its trends. It had no case like this one, so this counts as unchecked.", "Vertical affinities and the other thresholds have no check of their own."], "check_of_the_search": "120 of these molecules, of up to 25 atoms, were drawn at random and calculated again from other starts, with twice the search. Of 63 main-group ones, 59 kept their ionisation energies and adiabatic affinity within 0.05 eV (about 0.5% of an ionisation energy), and in 1 a value changed by over 0.2 eV or only one search found the ion. Of 57 with a transition metal, 54 kept their ionisation energies and adiabatic affinity within 0.05 eV (about 0.5% of an ionisation energy), and in none a value changed by over 0.2 eV or only one search found the ion.", "check_in_a_second_code": "Psi4 1.11 repeated ωB97M-V's single points for 56 small molecules drawn at random, from its own first guess and with no search for the electronic state. Of 99 adiabatic ionisation energies and affinities, 88 agree within 0.02 eV (about 0.2% of an ionisation energy, or 1% of an affinity), and 9 differ by over 0.1 eV. In 8 of those Psi4's total energies are the higher, as they would be if it stopped in a higher state. The median difference is 0.3 meV. ", "ionisation": {"vertical_ionisation_energy": {"eV": {"ωB97M-V": 8.03, "PBE0-D3(BJ)": 7.79, "r²SCAN-D4": 7.61, "B2GP-PLYP-D3(BJ)": 7.98}, "agreement": "They agree on its sign, and span 0.42 eV (5% of ωB97M-V's).", "of_which_eV": {"spin–orbit": 0.0}}, "adiabatic_ionisation_energy": {"eV": {"ωB97M-V": 7.39, "PBE0-D3(BJ)": 7.23, "r²SCAN-D4": 7.14, "B2GP-PLYP-D3(BJ)": 7.34}, "agreement": "They agree on its sign, and span 0.25 eV (3% of ωB97M-V's).", "of_which_eV": {"zero-point": 0.02, "spin–orbit": 0.0}}, "the_ion's_relaxation_from_the_neutral's_structure_in_ωB97M-V_eV": -0.66, "the_orbital_that_is_emptied_in_ωB97M-V": {"percent_on": {"N 2p": 73, "C 2p": 9, "Zr 4d": 7, "O 2p": 5}, "rms_radius_Å": 1.6, "without_that_electron_it_is_a": "doublet"}}, "attachment": {"adiabatic_electron_affinity": {"eV": {"ωB97M-V": -0.5, "PBE0-D3(BJ)": -0.41, "r²SCAN-D4": -0.3, "B2GP-PLYP-D3(BJ)": -0.53}, "agreement": "They agree on its sign, and span 0.23 eV (46% of ωB97M-V's).", "of_which_eV": {"zero-point": 0.08, "spin–orbit": 0.0}}, "anion's_vertical_detachment_energy": {"eV": {"ωB97M-V": 0.5, "PBE0-D3(BJ)": 0.57, "r²SCAN-D4": 0.6, "B2GP-PLYP-D3(BJ)": 0.47}, "agreement": "They agree on its sign, and span 0.13 eV (26% of ωB97M-V's).", "of_which_eV": {"spin–orbit": 0.0}}, "the_extra_electron's_orbital_in_the_relaxed_anion_in_ωB97M-V": {"percent_on": {"Zr 4d": 44, "Zr 5s": 30, "beyond the free atoms' filled and partly filled shells": 16}, "rms_radius_Å": 2.4, "without_that_electron_it_is_a": "singlet"}, "notes": ["At the neutral's structure, Zr(NHtBu)(OMe)3⁻ isn't bound in these calculations, so no vertical affinity is given.", "In ωB97M-V the anion lies above the neutral and a free electron, so it's at best metastable."]}, "breaking": {"a_threshold_is": "The least energy that an electron has to bring, for two parts at rest in their lowest forms. An ion can appear later than that, since no barrier or rate of breaking is calculated, and attachment happens only at the molecule's resonances, which aren't calculated either. A negative threshold means that the step gives out energy. To break a bond into neutrals or an ion pair, an electron usually has to excite the molecule first, which can take several eV more than the energy given. Only the breaks that are listed were calculated, and another, such as one within a ligand or the loss of H2 or HX, may need less.", "breaks": [{"parts": [{"species": "Zr(OMe)3", "name": "trimethoxozirconium", "spins": {"Zr(OMe)3": "doublet", "Zr(OMe)3⁺": "singlet", "Zr(OMe)3⁻": "singlet"}, "in_ωB97M-V_eV": {"adiabatic ionisation energy": 5.87, "adiabatic electron affinity": 0.25}}, {"species": "NHtBu", "name": "tert-butylaminyl radical", "spins": {"NHtBu": "doublet", "NHtBu⁺": "singlet", "NHtBu⁻": "singlet"}, "in_ωB97M-V_eV": {"adiabatic ionisation energy, to NHtBu⁺ (rearranged)": 4.91, "adiabatic electron affinity": 0.74}, "notes": ["NHtBu⁺ has 1 stretched or broken C–C bond (2.46 Å) and 1 new C–N contact at a bonding distance (1.47 Å).", "In the search's def2-SVP, the lowest form with the neutral's bonds is a triplet 4.4 eV higher, which may not be a minimum."]}], "thresholds": [{"bond dissociation energy at 0 K": "Zr(NHtBu)(OMe)3 → Zr(OMe)3 + NHtBu", "eV": {"ωB97M-V": 4.01, "PBE0-D3(BJ)": 3.87, "r²SCAN-D4": 3.77, "B2GP-PLYP-D3(BJ)": 4.08}, "agreement": "They agree on its sign, and span 0.31 eV (8% of ωB97M-V's).", "of_which_eV": {"zero-point": -0.09, "spin–orbit": 0.0}}, {"dissociative ionisation": "e⁻ + Zr(NHtBu)(OMe)3 → Zr(OMe)3⁺ + NHtBu + 2 e⁻", "eV": {"ωB97M-V": 9.89, "PBE0-D3(BJ)": 9.74, "r²SCAN-D4": 9.63, "B2GP-PLYP-D3(BJ)": 9.89}, "agreement": "They agree on its sign, and span 0.26 eV (3% of ωB97M-V's).", "of_which_eV": {"zero-point": -0.04, "spin–orbit": 0.0}, "dissociation_energy_of_Zr(NHtBu)(OMe)3⁺_into_these_in_ωB97M-V_eV": 2.5}, {"dissociative ionisation": "e⁻ + Zr(NHtBu)(OMe)3 → Zr(OMe)3 + NHtBu⁺ (rearranged) + 2 e⁻", "eV": {"ωB97M-V": 8.93, "PBE0-D3(BJ)": 8.81, "r²SCAN-D4": 8.81, "B2GP-PLYP-D3(BJ)": 9.0}, "agreement": "They agree on its sign, and span 0.19 eV (2% of ωB97M-V's).", "of_which_eV": {"zero-point": 0.02, "spin–orbit": 0.0}, "dissociation_energy_of_Zr(NHtBu)(OMe)3⁺_into_these_in_ωB97M-V_eV": 1.54}, {"dissociative attachment": "e⁻ + Zr(NHtBu)(OMe)3 → Zr(OMe)3⁻ + NHtBu", "eV": {"ωB97M-V": 3.76, "PBE0-D3(BJ)": 3.66, "r²SCAN-D4": 3.6, "B2GP-PLYP-D3(BJ)": 3.78}, "agreement": "They agree on its sign, and span 0.18 eV (5% of ωB97M-V's).", "of_which_eV": {"zero-point": -0.15, "spin–orbit": 0.0}, "dissociation_energy_of_Zr(NHtBu)(OMe)3⁻_into_these_in_ωB97M-V_eV": 3.26}, {"dissociative attachment": "e⁻ + Zr(NHtBu)(OMe)3 → Zr(OMe)3 + NHtBu⁻", "eV": {"ωB97M-V": 3.28, "PBE0-D3(BJ)": 3.26, "r²SCAN-D4": 3.14, "B2GP-PLYP-D3(BJ)": 3.35}, "agreement": "They agree on its sign, and span 0.21 eV (6% of ωB97M-V's).", "of_which_eV": {"zero-point": -0.14, "spin–orbit": 0.0}, "dissociation_energy_of_Zr(NHtBu)(OMe)3⁻_into_these_in_ωB97M-V_eV": 2.77}, {"ion pair": "e⁻ + Zr(NHtBu)(OMe)3 → Zr(OMe)3⁻ + NHtBu⁺ (rearranged) + e⁻", "eV": {"ωB97M-V": 8.67, "PBE0-D3(BJ)": 8.61, "r²SCAN-D4": 8.64, "B2GP-PLYP-D3(BJ)": 8.69}, "agreement": "They agree on its sign, and span 0.08 eV (1% of ωB97M-V's).", "of_which_eV": {"zero-point": -0.04, "spin–orbit": 0.0}}]}, {"parts": [{"species": "Zr(NHtBu)(OMe)2", "name": "(tert-butylamido)dimethoxozirconium", "spins": {"Zr(NHtBu)(OMe)2": "doublet", "Zr(NHtBu)(OMe)2⁺": "singlet", "Zr(NHtBu)(OMe)2⁻": "singlet"}, "in_ωB97M-V_eV": {"adiabatic ionisation energy, to Zr(NHtBu)(OMe)2⁺ (rearranged)": 5.54, "adiabatic electron affinity": 0.21}, "notes": ["Zr(NHtBu)(OMe)2⁺ has 1 new Zr–C contact at a bonding distance (2.61 Å).", "In the search's def2-SVP, the lowest form with the neutral's bonds is a singlet 0.2 eV higher, which may not be a minimum."]}, {"species": "OCH3", "name": "methoxy radical", "spins": {"OCH3": "doublet", "OCH3⁺": "singlet", "OCH3⁻": "singlet"}, "in_ωB97M-V_eV": {"adiabatic ionisation energy, to OCH3⁺ (rearranged)": 7.17, "adiabatic electron affinity": 1.46}, "notes": ["OCH3⁺ has 1 stretched or broken C–H bond (1.89 Å) and 1 new O–H contact at a bonding distance (0.98 Å).", "In the search's def2-SVP, the lowest form with the neutral's bonds is a triplet 3.5 eV higher, which may not be a minimum."]}], "thresholds": [{"bond dissociation energy at 0 K": "Zr(NHtBu)(OMe)3 → Zr(NHtBu)(OMe)2 + OCH3", "eV": {"ωB97M-V": 4.84, "PBE0-D3(BJ)": 4.65, "r²SCAN-D4": 4.6, "B2GP-PLYP-D3(BJ)": 4.94}, "agreement": "They agree on its sign, and span 0.34 eV (7% of ωB97M-V's).", "of_which_eV": {"zero-point": -0.13, "spin–orbit": 0.0}}, {"dissociative ionisation": "e⁻ + Zr(NHtBu)(OMe)3 → Zr(NHtBu)(OMe)2⁺ (rearranged) + OCH3 + 2 e⁻", "eV": {"ωB97M-V": 10.38, "PBE0-D3(BJ)": 10.18, "r²SCAN-D4": 10.15, "B2GP-PLYP-D3(BJ)": 10.41}, "agreement": "They agree on its sign, and span 0.26 eV (3% of ωB97M-V's).", "of_which_eV": {"zero-point": -0.09, "spin–orbit": 0.0}, "dissociation_energy_of_Zr(NHtBu)(OMe)3⁺_into_these_in_ωB97M-V_eV": 2.99}, {"dissociative ionisation": "e⁻ + Zr(NHtBu)(OMe)3 → Zr(NHtBu)(OMe)2 + OCH3⁺ (rearranged) + 2 e⁻", "eV": {"ωB97M-V": 12.01, "PBE0-D3(BJ)": 12.02, "r²SCAN-D4": 12.04, "B2GP-PLYP-D3(BJ)": 12.11}, "agreement": "They agree on its sign, and span 0.10 eV (1% of ωB97M-V's).", "of_which_eV": {"zero-point": -0.02, "spin–orbit": 0.0}, "dissociation_energy_of_Zr(NHtBu)(OMe)3⁺_into_these_in_ωB97M-V_eV": 4.62}, {"dissociative attachment": "e⁻ + Zr(NHtBu)(OMe)3 → Zr(NHtBu)(OMe)2⁻ + OCH3", "eV": {"ωB97M-V": 4.63, "PBE0-D3(BJ)": 4.49, "r²SCAN-D4": 4.46, "B2GP-PLYP-D3(BJ)": 4.66}, "agreement": "They agree on its sign, and span 0.20 eV (4% of ωB97M-V's).", "of_which_eV": {"zero-point": -0.19, "spin–orbit": 0.0}, "dissociation_energy_of_Zr(NHtBu)(OMe)3⁻_into_these_in_ωB97M-V_eV": 4.12}, {"dissociative attachment": "e⁻ + Zr(NHtBu)(OMe)3 → Zr(NHtBu)(OMe)2 + OCH3⁻", "eV": {"ωB97M-V": 3.38, "PBE0-D3(BJ)": 3.28, "r²SCAN-D4": 3.22, "B2GP-PLYP-D3(BJ)": 3.44}, "agreement": "They agree on its sign, and span 0.22 eV (7% of ωB97M-V's).", "of_which_eV": {"zero-point": -0.16, "spin–orbit": 0.0}, "dissociation_energy_of_Zr(NHtBu)(OMe)3⁻_into_these_in_ωB97M-V_eV": 2.87}, {"ion pair": "e⁻ + Zr(NHtBu)(OMe)3 → Zr(NHtBu)(OMe)2⁺ (rearranged) + OCH3⁻ + e⁻", "eV": {"ωB97M-V": 8.92, "PBE0-D3(BJ)": 8.8, "r²SCAN-D4": 8.76, "B2GP-PLYP-D3(BJ)": 8.91}, "agreement": "They agree on its sign, and span 0.16 eV (2% of ωB97M-V's).", "of_which_eV": {"zero-point": -0.12, "spin–orbit": 0.0}}]}], "notes": ["In ωB97M-V the lowest dissociative ionisation here is e⁻ + Zr(NHtBu)(OMe)3 → Zr(OMe)3 + NHtBu⁺ (rearranged) + 2 e⁻, at 8.93 eV. It's the lowest in the other methods too.", "Of the thresholds given, the lowest whose ion keeps its own bonds is e⁻ + Zr(NHtBu)(OMe)3 → Zr(OMe)3⁺ + NHtBu + 2 e⁻, at 9.89 eV.", "In ωB97M-V the lowest dissociative attachment here is e⁻ + Zr(NHtBu)(OMe)3 → Zr(OMe)3 + NHtBu⁻, at 3.28 eV. It's the lowest in the other methods too."]}, "structures": [{"species": "Zr(NHtBu)(OMe)3", "spin": "singlet", "in_ωB97X-D3(BJ)": {"parts": [{"part": "Zr", "count": 1, "Hirshfeld_charge_e": 0.8}, {"part": "NHtBu", "count": 1, "distances_Å": {"Zr–N": 2.05}, "Hirshfeld_charge_e": -0.13}, {"part": "OMe", "count": 2, "distances_Å": {"Zr–O": 1.939}, "Hirshfeld_charge_e": -0.23}, {"part": "OMe", "count": 1, "distances_Å": {"Zr–O": 1.928}, "Hirshfeld_charge_e": -0.21}], "angles_degrees": {"N–Zr–O": [104, 110, 111], "O–Zr–O": [109, 111]}, "zero_point_energy_eV": 7.147, "atoms_Å": "Zr 0.000 0.000 0.000; C 2.613 2.977 1.411; C 1.118 2.707 1.186; C 0.535 1.993 2.413; C 0.374 4.033 0.963; N 0.933 1.825 0.032; H 2.780 3.633 2.281; H 3.054 3.467 0.527; H 3.150 2.029 1.577; H 1.057 1.039 2.594; H 0.639 2.609 3.320; H -0.539 1.787 2.272; H 0.493 4.714 1.822; H 0.762 4.546 0.067; H -0.700 3.845 0.808; H 1.318 2.238 -0.811; C 1.602 -2.004 2.112; O 0.901 -1.255 1.171; H 2.093 -1.348 2.856; H 0.925 -2.688 2.656; H 2.386 -2.613 1.627; C 0.017 -1.227 -3.066; O 0.109 -0.563 -1.841; H 0.528 -2.206 -3.022; H 0.490 -0.629 -3.864; H -1.038 -1.399 -3.344; C -3.109 0.474 1.071; O -1.844 0.178 0.569; H -3.483 -0.348 1.708; H -3.087 1.396 1.683; H -3.833 0.629 0.251"}}, {"species": "Zr(NHtBu)(OMe)3⁺", "spin": "doublet", "⟨S²⟩_in_ωB97M-V": 0.75, "starts_relaxed": {"by the learned potential": 40, "by DFT": 2}, "in_ωB97X-D3(BJ)": {"parts": [{"part": "Zr", "count": 1, "Hirshfeld_charge_e": 0.9, "Hirshfeld_spin": 0.03}, {"part": "NHtBu", "count": 1, "distances_Å": {"Zr–N": 2.28}, "Hirshfeld_charge_e": 0.47, "Hirshfeld_spin": 0.94}, {"part": "OMe", "count": 3, "distances_Å": {"Zr–O": 1.898}, "Hirshfeld_charge_e": -0.12, "Hirshfeld_spin": 0.02}], "angles_degrees": {"N–Zr–O": [102, 106], "O–Zr–O": [113, 115]}, "zero_point_energy_eV": 7.167, "atoms_Å": "Zr 0.000 0.000 0.000; C -1.748 3.880 0.958; C -1.522 2.492 1.596; C -1.378 2.628 3.130; C -2.637 1.513 1.225; N -0.264 1.981 1.096; H -2.697 4.290 1.334; H -1.812 3.806 -0.138; H -0.942 4.581 1.224; H -2.321 3.022 3.535; H -0.570 3.327 3.397; H -1.179 1.652 3.597; H -2.459 0.521 1.672; H -2.724 1.409 0.131; H -3.605 1.873 1.601; H 0.503 2.624 1.307; C -0.886 -2.508 1.953; O -0.550 -1.352 1.213; H -1.283 -3.284 1.280; H -1.656 -2.258 2.700; H 0.005 -2.898 2.470; C 3.209 -0.251 -0.700; O 1.860 -0.017 -0.339; H 3.831 0.589 -0.355; H 3.295 -0.337 -1.794; H 3.567 -1.180 -0.230; C -1.723 0.013 -2.814; O -1.042 0.125 -1.580; H -2.041 -1.029 -2.976; H -1.063 0.323 -3.639; H -2.615 0.659 -2.803"}}, {"species": "Zr(NHtBu)(OMe)3⁻", "spin": "doublet", "⟨S²⟩_in_ωB97M-V": 0.75, "starts_relaxed": {"by the learned potential": 40, "by DFT": 3}, "in_ωB97X-D3(BJ)": {"parts": [{"part": "Zr", "count": 1, "Hirshfeld_charge_e": 0.46, "Hirshfeld_spin": 0.78}, {"part": "NHtBu", "count": 1, "distances_Å": {"Zr–N": 2.107}, "Hirshfeld_charge_e": -0.35, "Hirshfeld_spin": 0.04}, {"part": "OMe", "count": 1, "distances_Å": {"Zr–O": 1.993}, "Hirshfeld_charge_e": -0.36, "Hirshfeld_spin": 0.07}, {"part": "OMe", "count": 1, "distances_Å": {"Zr–O": 2.004}, "Hirshfeld_charge_e": -0.39, "Hirshfeld_spin": 0.09}, {"part": "OMe", "count": 1, "distances_Å": {"Zr–O": 2.017}, "Hirshfeld_charge_e": -0.36, "Hirshfeld_spin": 0.03}], "angles_degrees": {"N–Zr–O": [90, 97, 125], "O–Zr–O": [95, 98, 159]}, "zero_point_energy_eV": 7.071, "atoms_Å": "Zr 0.000 0.000 0.000; C 2.973 2.320 1.273; C 1.501 2.739 1.078; C 0.751 2.557 2.408; C 1.449 4.223 0.674; N 0.867 1.919 0.054; H 3.474 2.913 2.061; H 3.530 2.447 0.330; H 3.016 1.255 1.547; H 0.750 1.495 2.696; H 1.218 3.146 3.217; H -0.298 2.878 2.296; H 1.914 4.870 1.438; H 1.986 4.382 -0.278; H 0.402 4.541 0.535; H 0.913 2.362 -0.856; C 1.809 -1.368 2.421; O 0.890 -0.702 1.640; H 2.245 -0.700 3.195; H 1.347 -2.225 2.956; H 2.651 -1.771 1.820; C -0.317 -0.034 -3.290; O -0.425 0.244 -1.943; H 0.320 -0.923 -3.480; H 0.131 0.816 -3.850; H -1.310 -0.236 -3.748; C -3.130 -0.125 -0.047; O -1.901 -0.418 0.529; H -3.849 -0.958 0.100; H -3.590 0.782 0.402; H -3.048 0.055 -1.139"}}], "run_times": ["ωB97X-D3(BJ) relaxations of a neutral species, with its vibrations, and its single points in four functionals and with spin–orbit coupling, and its ions at that structure, its Hartree–Fock orbitals and its dipole in small fields, in PySCF, 2 runs (26 to 31 atoms): 1,708 to 2,366 s each on 16 vCPUs (AMD EPYC, Intel Xeon).", "search over the ions' shapes, conformers and spins, with the learned potential OrbMol-v2, 5 runs (5 to 31 atoms): 34 to 246 s each on 4 vCPUs (AMD EPYC, Intel Xeon).", "ωB97X-D3(BJ) relaxations of a cation, with its vibrations, and its single points in four functionals and with spin–orbit coupling, in PySCF, 2 runs (26 to 31 atoms): 1,595 to 3,029 s each on 16 vCPUs (AMD EPYC).", "ωB97X-D3(BJ) relaxations of an anion, with its vibrations, and its single points in four functionals and with spin–orbit coupling, in PySCF, 2 runs (26 to 31 atoms): 2,076 to 5,110 s each on 16 vCPUs (AMD EPYC).", "ωB97X-D3(BJ) relaxations of a neutral species, with its vibrations, and its single points in four functionals and with spin–orbit coupling, and its ions at that structure, its Hartree–Fock orbitals and its dipole in small fields, in PySCF (16 atoms): 921 s on 8 vCPUs (AMD EPYC).", "ωB97X-D3(BJ) relaxations of a cation, with its vibrations, and its single points in four functionals and with spin–orbit coupling, in PySCF (16 atoms): 540 s on 8 vCPUs (AMD EPYC).", "ωB97X-D3(BJ) relaxations of an anion, with its vibrations, and its single points in four functionals and with spin–orbit coupling, in PySCF (16 atoms): 777 s on 8 vCPUs (Intel Xeon).", "ωB97X-D3(BJ) relaxations of a neutral species, with its vibrations, and its single points in four functionals and with spin–orbit coupling, and its ions at that structure, its Hartree–Fock orbitals and its dipole in small fields, in PySCF, 2 runs (5 to 15 atoms): 64 to 925 s each on 4 vCPUs (AMD EPYC).", "ωB97X-D3(BJ) relaxations of a cation, with its vibrations, and its single points in four functionals and with spin–orbit coupling, in PySCF, 2 runs (5 to 15 atoms): 71 to 662 s each on 4 vCPUs (AMD EPYC).", "ωB97X-D3(BJ) relaxations of an anion, with its vibrations, and its single points in four functionals and with spin–orbit coupling, in PySCF, 2 runs (5 to 15 atoms): 70 to 408 s each on 4 vCPUs (AMD EPYC).", "search over shapes, conformers and spins, with the learned potential OrbMol-v2 (26 atoms): 75 s on 4 vCPUs (AMD EPYC)."]}